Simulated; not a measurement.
{"formula": "CaCu2O2", "space_group": "I4_1/amd", "property": "Bader charges", "method": {"name": "r²SCAN, with Bader's analysis of the density", "program": "our DFT code", "known_error": "In our tests on over 100 crystals, our DFT code's and VASP's mean charges of an element differed by 0.01 e in the median, and by about 0.3 e at most, in perchlorates, where our DFT code's match a calculation with all the electrons."}, "notes": ["A Bader charge is not an oxidation state: in a salt it's usually smaller, and in an alloy it also counts how the atoms share the space.", "Our own script averages the atoms' charges, and gives any maximum of the density on a bond between two like atoms of a non-metal or metalloid to those atoms.", "The remaining notes are on the crystal's structure and ground state.", "r²SCAN binds monovalent Cu in oxides too weakly against divalent Cu and the metal, by about 0.1 eV for each Cu atom in our test against measurement. So it makes Cu₂O unstable against CuO and Cu, though the real one is stable.", "r²SCAN puts Cu's and Ag's filled d levels too high, so such a compound's gap is typically 0.8 to 1.5 eV too narrow, and can close."], "values": {"mean_charges_e": {"Ca": 1.56, "Cu": 0.51, "O": -1.29}, "mean_basin_volumes_Å3": {"Ca": 12.1, "Cu": 13.7, "O": 12.9}}, "structure": {"origin_choice": 2, "cell": {"a": 5.247, "c": 9.484}, "sites": [["Ca", "4a", 0, 0.75, 0.125], ["Cu", "8d", 0, 0, 0.5], ["O", "8e", 0, 0.25, 0.1141]], "relaxed_in": "r²SCAN", "starting_structure": "a calculated one from the Materials Project"}, "ground_state": {"method": "r²SCAN", "program": "our DFT code", "energy_above_hull_meV_per_atom": 71, "magnetic_order": "none"}, "run_times": {"this_property": ["Our DFT code, r²SCAN single point with Bader charges (10 atoms, 288 k-points): 12 s on 4 vCPUs (AMD EPYC)."]}}